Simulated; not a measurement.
{"series": "Core levels after adsorption of pyridine on Si₀.₅Ge₀.₅(100)", "what_changes": "how the surface is ended", "about": "These values are gathered from the members' own records, and the series may have further members that aren't given here. A pair of members is compared in the methods that have both. The methods disagree on it if two put it in opposite orders, each by more than any stated margin, and it's otherwise too close to tell if one is within that margin. Signs are counted likewise. A percentage is null where the mean size is within the margin. Agreement between methods doesn't show that they're right.", "quantities": [{"quantity": "N 1s binding energy from the clean face's vacuum level, in eV", "methods_and_checks": ["Plane-wave PAW DFT in VASP 6.6.1, as the difference of total energies with and without a core hole, corrected on a surface for the hole's periodic images. Each functional takes the same structure, which r²SCAN+rVV10 in our DFT code relaxed, mostly from a learned potential's proposal. Each element's binding energies are tied to one measured line, so the functionals' agreement on their size shows little, and it's their changes between members that test them. The runs have a frozen core, and on our test molecules r²SCAN's 2p shifts of Al, Si, P and S were on average 6 to 7% larger than all-electron PySCF's, by up to 0.6 eV, and some metals' were off by as large a share or more. A small shift whose initial- and final-state parts nearly cancel can be off by a larger one. A member with unlike atoms of an element gives the sort that its note names. Unless the quantity names an element, that atom can be of another element from one member to the next, as the one that binds comes first. Outside metals each face has its own zero, its vacuum level, so a change of binding energy between faces includes that of their potentials, and spectra wouldn't show it as it stands. Members can differ in their site and coverage, and their own records have the known errors."], "members": [{"member": "bare Si₀.₅Ge₀.₅(100), with buckled dimers (p(2×2))", "note": "1s of N in pyridine, bonded to 2 C, and to Si of the surface; its own record has a doubt. Its energy was slow to settle, probably as electrons drifted into a level that the hole pulls down, so every functional's value may include some or all of that transfer.", "HSE06": 405.48, "PBEsol": 405.25}, {"member": "Si₀.₅Ge₀.₅(100)-(2×1), with one Cl on each dimer atom", "note": "1s of N in pyridine, bonded to 2 C, and to Ge of the surface; its own record has a doubt. Its energy was slow to settle, probably as electrons drifted into a level that the hole pulls down, so every functional's value may include some or all of that transfer.", "r²SCAN": 406.26, "HSE06": 406.4, "PBEsol": 406.2}]}, {"quantity": "shift from free pyridine's N bonded to 2 C, in eV", "methods_and_checks": ["Plane-wave PAW DFT in VASP 6.6.1, as the difference of total energies with and without a core hole, corrected on a surface for the hole's periodic images. Each functional takes the same structure, which r²SCAN+rVV10 in our DFT code relaxed, mostly from a learned potential's proposal. Each element's binding energies are tied to one measured line, so the functionals' agreement on their size shows little, and it's their changes between members that test them. The runs have a frozen core, and on our test molecules r²SCAN's 2p shifts of Al, Si, P and S were on average 6 to 7% larger than all-electron PySCF's, by up to 0.6 eV, and some metals' were off by as large a share or more. A small shift whose initial- and final-state parts nearly cancel can be off by a larger one. A member with unlike atoms of an element gives the sort that its note names. Unless the quantity names an element, that atom can be of another element from one member to the next, as the one that binds comes first. Outside metals each face has its own zero, its vacuum level, so a change of binding energy between faces includes that of their potentials, and spectra wouldn't show it as it stands. Members can differ in their site and coverage, and their own records have the known errors."], "members": [{"member": "bare Si₀.₅Ge₀.₅(100), with buckled dimers (p(2×2))", "note": "1s of N in pyridine, bonded to 2 C, and to Si of the surface; counted from free pyridine's N bonded to 2 C; its own record has a doubt. Its energy was slow to settle, probably as electrons drifted into a level that the hole pulls down, so every functional's value may include some or all of that transfer.", "HSE06": 0.86, "PBEsol": 0.56}, {"member": "Si₀.₅Ge₀.₅(100)-(2×1), with one Cl on each dimer atom", "note": "1s of N in pyridine, bonded to 2 C, and to Ge of the surface; counted from free pyridine's N bonded to 2 C; its own record has a doubt. Its energy was slow to settle, probably as electrons drifted into a level that the hole pulls down, so every functional's value may include some or all of that transfer.", "r²SCAN": 1.68, "HSE06": 1.79, "PBEsol": 1.52}]}, {"quantity": "C 1s binding energy from the clean face's vacuum level, in eV", "methods_and_checks": ["Plane-wave PAW DFT in VASP 6.6.1, as the difference of total energies with and without a core hole, corrected on a surface for the hole's periodic images. Each functional takes the same structure, which r²SCAN+rVV10 in our DFT code relaxed, mostly from a learned potential's proposal. Each element's binding energies are tied to one measured line, so the functionals' agreement on their size shows little, and it's their changes between members that test them. The runs have a frozen core, and on our test molecules r²SCAN's 2p shifts of Al, Si, P and S were on average 6 to 7% larger than all-electron PySCF's, by up to 0.6 eV, and some metals' were off by as large a share or more. A small shift whose initial- and final-state parts nearly cancel can be off by a larger one. A member with unlike atoms of an element gives the sort that its note names. Unless the quantity names an element, that atom can be of another element from one member to the next, as the one that binds comes first. Outside metals each face has its own zero, its vacuum level, so a change of binding energy between faces includes that of their potentials, and spectra wouldn't show it as it stands. Members can differ in their site and coverage, and their own records have the known errors."], "members": [{"member": "bare Si₀.₅Ge₀.₅(100), with buckled dimers (p(2×2))", "note": "1s of C in pyridine, bonded to H, N and C; its own record has a doubt. Its energy was slow to settle, probably as electrons drifted into a level that the hole pulls down, so every functional's value may include some or all of that transfer.", "HSE06": 291.04, "PBEsol": 290.77}, {"member": "Si₀.₅Ge₀.₅(100)-(2×1), with one Cl on each dimer atom", "note": "1s of C in pyridine, bonded to H, N and C; its own record has a doubt. Its energy was slow to settle, probably as electrons drifted into a level that the hole pulls down, so every functional's value may include some or all of that transfer.", "HSE06": 292.0, "PBEsol": 291.79}]}, {"quantity": "shift from free pyridine's C bonded to H, N and C, in eV", "methods_and_checks": ["Plane-wave PAW DFT in VASP 6.6.1, as the difference of total energies with and without a core hole, corrected on a surface for the hole's periodic images. Each functional takes the same structure, which r²SCAN+rVV10 in our DFT code relaxed, mostly from a learned potential's proposal. Each element's binding energies are tied to one measured line, so the functionals' agreement on their size shows little, and it's their changes between members that test them. The runs have a frozen core, and on our test molecules r²SCAN's 2p shifts of Al, Si, P and S were on average 6 to 7% larger than all-electron PySCF's, by up to 0.6 eV, and some metals' were off by as large a share or more. A small shift whose initial- and final-state parts nearly cancel can be off by a larger one. A member with unlike atoms of an element gives the sort that its note names. Unless the quantity names an element, that atom can be of another element from one member to the next, as the one that binds comes first. Outside metals each face has its own zero, its vacuum level, so a change of binding energy between faces includes that of their potentials, and spectra wouldn't show it as it stands. Members can differ in their site and coverage, and their own records have the known errors."], "members": [{"member": "bare Si₀.₅Ge₀.₅(100), with buckled dimers (p(2×2))", "note": "1s of C in pyridine, bonded to H, N and C; counted from free pyridine's C bonded to H, N and C; its own record has a doubt. Its energy was slow to settle, probably as electrons drifted into a level that the hole pulls down, so every functional's value may include some or all of that transfer.", "HSE06": -0.36}, {"member": "Si₀.₅Ge₀.₅(100)-(2×1), with one Cl on each dimer atom", "note": "1s of C in pyridine, bonded to H, N and C; counted from free pyridine's C bonded to H, N and C; its own record has a doubt. Its energy was slow to settle, probably as electrons drifted into a level that the hole pulls down, so every functional's value may include some or all of that transfer.", "HSE06": 0.61, "PBEsol": 0.39}]}, {"quantity": "shift from free pyridine's C bonded to H and 2 C, in eV", "methods_and_checks": ["Plane-wave PAW DFT in VASP 6.6.1, as the difference of total energies with and without a core hole, corrected on a surface for the hole's periodic images. Each functional takes the same structure, which r²SCAN+rVV10 in our DFT code relaxed, mostly from a learned potential's proposal. Each element's binding energies are tied to one measured line, so the functionals' agreement on their size shows little, and it's their changes between members that test them. The runs have a frozen core, and on our test molecules r²SCAN's 2p shifts of Al, Si, P and S were on average 6 to 7% larger than all-electron PySCF's, by up to 0.6 eV, and some metals' were off by as large a share or more. A small shift whose initial- and final-state parts nearly cancel can be off by a larger one. A member with unlike atoms of an element gives the sort that its note names. Unless the quantity names an element, that atom can be of another element from one member to the next, as the one that binds comes first. Outside metals each face has its own zero, its vacuum level, so a change of binding energy between faces includes that of their potentials, and spectra wouldn't show it as it stands. Members can differ in their site and coverage, and their own records have the known errors."], "members": [{"member": "bare Si₀.₅Ge₀.₅(100), with buckled dimers (p(2×2))", "note": "1s of C in pyridine, bonded to H and 2 C; counted from free pyridine's C bonded to H and 2 C (the one at 290.70 eV in r²SCAN, 1.39 and 1.39 Å from its heavy neighbours); its own record has a doubt. Its energy was slow to settle, probably as electrons drifted into a level that the hole pulls down, so every functional's value may include some or all of that transfer. Of its like atoms that share a line, only the one with the hole gives the shift. They differ in the gas, so a step to another member can include a change of atom.", "HSE06": -0.16, "PBEsol": -0.46}, {"member": "Si₀.₅Ge₀.₅(100)-(2×1), with one Cl on each dimer atom", "note": "1s of C in pyridine, bonded to H and 2 C; counted from free pyridine's C bonded to H and 2 C (the one at 290.70 eV in r²SCAN, 1.39 and 1.39 Å from its heavy neighbours); its own record has a doubt. Its energy was slow to settle, probably as electrons drifted into a level that the hole pulls down, so every functional's value may include some or all of that transfer. Of its like atoms that share a line, only the one with the hole gives the shift. They differ in the gas, so a step to another member can include a change of atom.", "HSE06": 0.69, "PBEsol": 0.47}]}, {"quantity": "shift from the substrate's own line, of a surface atom that the species has changed, in eV", "methods_and_checks": ["Plane-wave PAW DFT in VASP 6.6.1, as the difference of total energies with and without a core hole, corrected on a surface for the hole's periodic images. Each functional takes the same structure, which r²SCAN+rVV10 in our DFT code relaxed, mostly from a learned potential's proposal. Each element's binding energies are tied to one measured line, so the functionals' agreement on their size shows little, and it's their changes between members that test them. The runs have a frozen core, and on our test molecules r²SCAN's 2p shifts of Al, Si, P and S were on average 6 to 7% larger than all-electron PySCF's, by up to 0.6 eV, and some metals' were off by as large a share or more. A small shift whose initial- and final-state parts nearly cancel can be off by a larger one. A member with unlike atoms of an element gives the sort that its note names. Unless the quantity names an element, that atom can be of another element from one member to the next, as the one that binds comes first. Outside metals each face has its own zero, its vacuum level, so a change of binding energy between faces includes that of their potentials, and spectra wouldn't show it as it stands. Members can differ in their site and coverage, and their own records have the known errors."], "members": [{"member": "bare Si₀.₅Ge₀.₅(100), with buckled dimers (p(2×2))", "note": "2p3/2 of surface Si bonded to 2 Si and Ge, and to N of the species", "r²SCAN": 0.57, "HSE06": 0.6, "PBEsol": 0.51}, {"member": "Si₀.₅Ge₀.₅(100)-(2×1), with one Cl on each dimer atom", "note": "3d5/2 of surface Ge bonded to 3 Si, and to N of the species", "r²SCAN": 0.75, "HSE06": 0.79, "PBEsol": 0.69}], "agreement": {"margin": 0.1, "all methods": {"on_each_member's_sign": {"agree": 2, "disagree": 0}, "on_each_pair's_order": {"agree": 1, "disagree": 0}}, "HSE06 against r²SCAN": {"on_each_member's_sign": {"agree": 2, "disagree": 0}, "on_each_pair's_order": {"agree": 1, "disagree": 0}, "mean_difference": 0.035, "mean_absolute_difference_as_percent_of_the_mean_size": 5.3, "mean_absolute_difference_in_changes_between_members_as_percent_of_their_mean_size": 5.6}, "PBEsol against r²SCAN": {"on_each_member's_sign": {"agree": 2, "disagree": 0}, "on_each_pair's_order": {"agree": 1, "disagree": 0}, "mean_difference": -0.06, "mean_absolute_difference_as_percent_of_the_mean_size": 9.1, "mean_absolute_difference_in_changes_between_members_as_percent_of_their_mean_size": 0.0}}}]}